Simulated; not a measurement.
{"formula": "CdIn2Te4", "space_group": "I-4", "property": "relaxed structure and ground state", "method": {"name": "LDA", "program": "dft", "in_general": "The crystal is relaxed with density functional theory in a plane-wave PAW code, using LDA, the local density approximation, with spin. DFT starts from a learned potential's guess (PET-MAD or PET-OMat) where that lies near the starting structure, and from the starting structure too where the guess goes far. A few collinear magnetic orders are tried wherever a moment survives, and the relaxation keeps the starting symmetry unless such an order lowers it. All this is at 0 K, for perfectly ordered crystals, without zero-point energy, spin–orbit coupling, a Hubbard U or long-range dispersion forces.", "caveats": ["Spin–orbit coupling, which is left out, may narrow this gap. In our tests on 257 tellurides, pooled over methods from PBE and r²SCAN to hybrids and G₀W₀, it took 0.2 eV off the gap in the median, and up to 0.6.", "Its PAW files were made for PBE, and in tests two programs' LDA formation energies typically differed by 0.01 eV per atom, and by 0.02 in oxides."]}, "values": {"volume_Å3_per_atom": 33.19, "density_g_per_cm3": 6.09, "formation_energy_eV_per_atom": -0.312, "band_gap_eV": 0.74, "least_direct_gap_eV": 0.74, "magnetic_order": "none"}, "structure": {"cell": {"a": 6.152, "c": 12.279}, "sites": [["Cd", "2a", 0, 0, 0], ["In", "2b", 0, 0, 0.5], ["In", "2c", 0, 0.5, 0.25], ["Te", "8g", 0.2186, 0.28, 0.6396]], "relaxed_in": "LDA", "starting_structure": "a measured one from the Crystallography Open Database", "before_relaxation": {"space_group": "I-4", "cell": {"a": 6.205, "c": 12.401}, "sites": [["Cd", "2a", 0, 0, 0], ["In", "2b", 0, 0, 0.5], ["In", "2c", 0, 0.5, 0.25], ["Te", "8g", 0.24, 0.26, 0.63]]}}, "measured": ["Measured at an unlisted temperature: a = 6.205 Å and c = 12.401 Å (Hahn et al., Zeitschrift für anorganische und allgemeine Chemie 279, 241, 1955; COD 1537379). The relaxed volume is 2.7% smaller. In the measured cell, the relaxed fractional coordinates put every atom within 0.22 Å of its measured place."], "notes_on_the_results": {"notes": ["Relaxed CdIn₂Te₄: space group I-4, 7 atoms in the primitive cell, 33.19 Å³ per atom, 6.09 g/cm³", "Neighbours: Cd has 4 Te at 2.79 Å [CdTe₄ tetrahedron, angles 104 to 112°]. In1 has 4 Te at 2.78 Å [InTe₄ tetrahedron, angles 104 to 112°]. In2 has 4 Te at 2.79 Å [InTe₄ tetrahedron, angles 104 to 122°]. Te has 2 In at 2.78 and 2.79 Å and 1 Cd at 2.79 Å.", "Formation energy: −0.312 eV per atom, from hcp Cd (space group P6_3/mmc), tetragonal In (space group I4/mmm) and trigonal Te (space group P3_121).", "Magnetism: no moments survive from a start with parallel spins.", "Band gap (LDA): 0.74 eV, direct, at Γ. Spin–orbit coupling, which is left out, may narrow this gap. In our tests on 257 tellurides, pooled over methods from PBE and r²SCAN to hybrids and G₀W₀, it took 0.2 eV off the gap in the median, and up to 0.6."]}, "run_times": {"this_calculation": ["LDA single point, 3 runs (7 atoms): from 10 s (36 k-points, spin-polarised) to 15 s (6×6×6 k-mesh) on 4 vCPUs (Intel Xeon), summing to 39 s.", "LDA relaxation (7 atoms, 75 k-points, 5 steps): 14 s on 4 vCPUs (Intel Xeon).", "LDA single point with band energies, 4 runs (7 atoms, 5×5×5 k-mesh): from 11 s (bands at 13 k-points) to 26 s (bands at 80 k-points) on 4 vCPUs (Intel Xeon), summing to 59 s.", "Together these used 7.5 vCPU-minutes."]}}